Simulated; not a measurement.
{"material": "amorphous SiO₂/largely crystalline HfO₂ with an oxide layer of 75% V and 25% Sn", "family": "dipole layers between amorphous silica and largely crystalline hafnia", "design": {"dopant": "Sn", "codopant": "V", "share": 75}, "added_cations_1e14_per_cm2": {"Sn": 1.81, "V": 5.44}, "method": "Learned potentials made this structure. NEP89 quenched the two films, and PET-MAD relaxed them, and then, with every mass set to 25 u, melted the middle of the stack at 5000 K, held it at 3200 K for 4.5 ps, cooled it to 1400 K in 9 ps and then to 100 K, and relaxed it. r²SCAN at 500 eV (PAW, Γ point, dipole correction) then relaxed it for up to 12 steps, towards 0.12 eV/Å. Atoms tagged 0 stayed where the potentials put them, and those tagged 2 moved as one body. The undoped stacks' and crystalline oxides' values were calculated beforehand in the DFT code, with the same PAW files. A threshold shift is the vacuum step of a blank, which is the same stack with a layer of HfO₂, less this stack's.", "check_against_measurements": "This method missed its check: for six elements, differences between mean shifts were 0.32 V off, where 0.25 was allowed and predicting no change gives 0.44. That supports a large change's direction, and not its size. The other quantities are unchecked. No measured shift was compared for Sn. No measured shift was compared for V.", "limits": "There is no silicon channel, gate metal or fixed charge, and the layer was put at the interface by hand. The potentials have no explicit long-range electrostatics. PET-MAD's energies favour large dipoles more than r²SCAN's do, so it probably exaggerates differences between layers. The slab's free faces can set its gap. The melt's height is fixed by an assumed volume for each oxide, which the added thickness mostly repeats.", "note": "This is one small glass. Its step scatters from glass to glass by 0.6 to 1.2 V, depending on the layer, so only the mean of many is a prediction. A state's shares are as the DFT code divides it among the atoms, and another division would give other shares.", "zero_of_the_shifts": "The blank only adds HfO₂ to HfO₂, which should shift nothing, yet its vacuum step lies 0.26 ± 0.05 V from that of the stack with no layer, for an unknown cause. So the zero of these shifts is unsure by about that much, and those from the blank were mostly more negative than the measured ones. This layer's mean shift is negative from the blank and positive from the stack with no layer, so the calculation doesn't show which way it moves a threshold.", "threshold_shift_of_all_cells_V": {"mean": -0.144, "standard_error": 0.078, "cells": 119, "mean_from_the_stack_with_no_layer": 0.134}, "r2SCAN": {"vacuum_step_hafnia_less_silica_eV": -0.684, "slab_gap_eV": 1.524, "highest_filled_state_shares": {"O": 0.95, "Si": 0.0, "Hf": 0.05, "V": 0.0, "Sn": 0.0}, "lowest_empty_state_shares": {"O": 0.27, "Si": 0.0, "Hf": 0.01, "V": 0.72, "Sn": 0.0}, "threshold_shift_V": -0.841, "largest_force_left_eV_per_angstrom": 0.114, "dopants": {"Sn": {"effective_coordination_number": 4.71, "oxygen_bond_angstrom": 2.027, "share_of_its_oxygens_on_Si": 0.4, "share_of_its_oxygens_on_Hf": 0.5}, "V": {"effective_coordination_number": 3.87, "oxygen_bond_angstrom": 1.709, "share_of_its_oxygens_on_Si": 0.14, "share_of_its_oxygens_on_Hf": 0.68}}, "Si_O_Si_bridges": 43, "oxygens_on_one_Si": 10, "O_O_bonds": 0}, "structure_from_the_learned_potentials": {"cell_angstrom": [10.5, 10.5, 30.0], "elements": "O Si Si O O O Si O O O O Si O Si Si O Si Si O O O Si Si O O O O O O O O O Si O O O Si Si O O O Si O O O O Si O Si O Si O O O O Si O O Si Si O O Si Si O O Si O Si O O O Hf O O Hf O O Hf O O O Hf Hf Hf O O Hf O O Hf O O Hf O O O Hf O O O O O O Hf Hf O O O O O O O O O O O Hf Hf O O O O O O Hf Hf O O Hf O O Hf Hf Hf O O O O Hf O Hf Hf Hf V Sn O O V O V O O O O O O O V O O O V V O O O O Sn O O", "tags": "110111100111101011111011101101111001010000000011000001100111110010010000122122112221122122111222111111122111211212221221112122122211222221111221111111111111111111111111111", "positions_angstrom": [[1.37, 2.42, 9.658], [1.679, 7.91, 9.418], [0.545, 3.571, 8.887], [0.481, 2.668, 12.159], [10.027, 4.205, 10.042], [6.948, 6.545, 20.99], [4.305, 2.653, 13.134], [4.433, 6.752, 5.3], [5.133, 9.379, 5.796], [9.042, 8.365, 11.874], [4.847, 5.477, 9.54], [1.494, 3.62, 12.983], [3.068, 9.227, 12.91], [8.955, 9.348, 6.936], [2.568, 0.24, 12.903], [5.259, 4.156, 5.356], [1.88, 6.458, 13.362], [9.482, 7.078, 10.961], [3.049, 6.805, 12.273], [4.085, 0.981, 12.979], [9.071, 5.729, 11.78], [8.358, 6.497, 8.19], [3.504, 8.242, 11.699], [3.024, 3.324, 12.433], [6.472, 4.185, 16.675], [4.256, 7.725, 7.737], [8.572, 6.856, 9.699], [1.155, 5.169, 12.708], [6.817, 6.023, 8.114], [1.81, 0.572, 11.512], [0.737, 7.652, 13.412], [7.041, 2.333, 14.507], [6.279, 0.516, 9.316], [9.848, 2.943, 7.912], [9.446, 10.3, 8.15], [5.093, 8.43, 11.484], [4.066, 5.213, 5.734], [0.724, 1.626, 10.946], [5.896, 3.523, 7.766], [5.955, 1.586, 5.841], [10.474, 4.151, 5.623], [6.244, 3.152, 6.22], [1.408, 8.662, 7.973], [2.59, 8.597, 5.733], [10.284, 9.016, 6.011], [8.441, 7.936, 7.51], [8.631, 4.361, 10.94], [9.83, 0.918, 10.482], [6.064, 0.06, 6.454], [7.864, 3.404, 6.034], [1.165, 8.214, 6.44], [2.559, 4.74, 5.286], [1.379, 4.453, 7.789], [7.539, 1.575, 9.028], [5.227, 0.674, 10.502], [1.242, 4.994, 6.238], [0.971, 6.608, 6.269], [2.425, 6.492, 9.185], [7.158, 2.4, 12.889], [8.695, 0.452, 9.426], [7.447, 9.904, 9.882], [7.289, 4.352, 9.975], [9.262, 3.897, 6.698], [3.867, 6.323, 8.527], [2.72, 8.718, 10.354], [5.434, 0.229, 7.954], [4.122, 8.143, 6.139], [0.417, 7.499, 10.344], [6.134, 4.733, 8.827], [9.126, 5.378, 7.34], [7.634, 10.082, 6.297], [3.843, 5.244, 7.333], [7.547, 2.282, 19.281], [5.565, 7.764, 22.897], [5.564, 10.488, 22.704], [2.124, 6.678, 16.888], [9.065, 7.764, 22.896], [7.317, 5.278, 24.658], [9.12, 10.181, 20.549], [0.462, 6.568, 21.007], [9.067, 10.487, 22.704], [0.314, 2.837, 24.708], [9.065, 3.985, 24.285], [5.463, 5.246, 20.593], [2.727, 3.582, 16.09], [3.814, 5.278, 24.659], [9.063, 2.513, 22.896], [7.298, 7.622, 19.334], [3.814, 8.086, 24.711], [7.314, 2.836, 24.714], [3.762, 2.257, 19.201], [2.052, 6.731, 18.994], [8.788, 9.059, 18.725], [9.066, 9.234, 24.287], [0.315, 8.086, 24.71], [0.316, 0.029, 24.661], [3.573, 8.348, 16.953], [2.134, 5.47, 20.575], [5.655, 9.05, 18.683], [5.576, 1.243, 19.264], [6.419, 3.714, 19.89], [9.329, 0.943, 18.99], [9.665, 9.837, 14.085], [0.314, 5.279, 24.659], [2.065, 3.984, 24.285], [8.991, 0.077, 17.207], [3.837, 6.384, 21.124], [0.496, 9.192, 20.176], [7.315, 0.027, 24.661], [3.876, 9.106, 20.856], [4.273, 2.759, 17.322], [9.066, 5.238, 22.701], [3.678, 4.089, 19.974], [2.066, 10.487, 22.704], [5.565, 5.238, 22.702], [5.565, 2.513, 22.898], [3.676, 1.207, 21.034], [5.565, 3.985, 24.286], [7.314, 6.649, 23.185], [9.318, 3.34, 19.336], [0.45, 10.07, 16.737], [1.684, 4.759, 17.19], [2.065, 2.513, 22.896], [7.331, 0.855, 12.4], [3.815, 2.837, 24.711], [3.814, 1.398, 23.187], [5.897, 2.15, 16.133], [7.315, 8.086, 24.712], [2.064, 5.238, 22.702], [2.065, 9.234, 24.286], [4.998, 0.228, 16.432], [7.298, 9.138, 20.761], [0.314, 6.648, 23.184], [5.566, 9.235, 24.287], [0.313, 1.398, 23.186], [2.064, 7.765, 22.894], [3.815, 0.028, 24.662], [5.836, 6.185, 18.625], [0.399, 7.5, 17.152], [2.3, 10.144, 20.611], [7.638, 9.353, 16.219], [7.314, 1.399, 23.187], [3.814, 6.649, 23.184], [5.548, 10.216, 20.593], [7.054, 8.276, 15.088], [0.06, 7.433, 19.139], [6.241, 9.115, 13.878], [1.966, 1.766, 16.564], [0.817, 0.88, 15.726], [4.097, 5.378, 16.612], [4.36, 9.665, 17.624], [1.645, 0.523, 14.157], [9.781, 1.548, 15.868], [5.691, 2.99, 12.404], [8.444, 7.439, 14.448], [4.356, 2.943, 14.733], [1.482, 3.35, 14.547], [2.355, 6.259, 14.869], [9.658, 8.357, 13.522], [0.906, 3.806, 20.782], [8.828, 6.502, 18.965], [6.192, 6.993, 15.901], [0.26, 2.57, 19.907], [5.694, 5.631, 16.954], [7.426, 1.537, 17.335], [7.533, 1.156, 20.973], [0.236, 1.159, 21.077], [1.67, 2.106, 19.03], [5.847, 10.141, 12.101], [3.218, 0.013, 18.665], [8.285, 3.299, 12.134]]}, "structure_after_r2SCAN": {"cell_angstrom": [10.5, 10.5, 30.0], "elements": "O Si Si O O O Si O O O O Si O Si Si O Si Si O O O Si Si O O O O O O O O O Si O O O Si Si O O O Si O O O O Si O Si O Si O O O O Si O O Si Si O O Si Si O O Si O Si O O O Hf O O Hf O O Hf O O O Hf Hf Hf O O Hf O O Hf O O Hf O O O Hf O O O O O O Hf Hf O O O O O O O O O O O Hf Hf O O O O O O Hf Hf O O Hf O O Hf Hf Hf O O O O Hf O Hf Hf Hf V Sn O O V O V O O O O O O O V O O O V V O O O O Sn O O", "tags": "110111100111101011111011101101111001010000000011000001100111110010010000122122112221122122111222111111122111211212221221112122122211222221111221111111111111111111111111111", "positions_angstrom": [[1.382, 2.452, 9.676], [1.707, 7.952, 9.43], [0.545, 3.571, 8.887], [0.503, 2.833, 12.154], [10.046, 4.268, 10.012], [7.107, 7.298, 21.016], [4.351, 2.924, 13.117], [4.433, 6.752, 5.3], [5.133, 9.379, 5.796], [9.127, 8.452, 11.844], [4.85, 5.477, 9.537], [1.513, 3.816, 12.948], [3.137, 9.457, 12.943], [8.955, 9.348, 6.936], [2.637, 0.471, 12.978], [5.259, 4.156, 5.356], [1.958, 6.618, 13.38], [9.503, 7.14, 10.949], [3.158, 7.011, 12.349], [4.155, 1.232, 12.99], [9.098, 5.801, 11.77], [8.358, 6.497, 8.19], [3.543, 8.449, 11.728], [3.037, 3.503, 12.394], [6.598, 4.814, 16.704], [4.256, 7.725, 7.737], [8.584, 6.885, 9.693], [1.217, 5.374, 12.658], [6.817, 6.023, 8.114], [1.801, 0.705, 11.612], [0.873, 7.85, 13.482], [7.098, 2.723, 14.513], [6.298, 0.594, 9.292], [9.848, 2.943, 7.912], [9.446, 10.3, 8.15], [5.118, 8.694, 11.481], [4.066, 5.213, 5.734], [0.716, 1.725, 10.988], [5.896, 3.523, 7.766], [5.955, 1.586, 5.841], [10.474, 4.151, 5.623], [6.244, 3.152, 6.22], [1.408, 8.662, 7.973], [2.59, 8.597, 5.733], [10.284, 9.016, 6.011], [8.441, 7.936, 7.51], [8.66, 4.448, 10.91], [9.836, 1.001, 10.48], [6.064, 0.06, 6.454], [7.864, 3.404, 6.034], [1.165, 8.214, 6.44], [2.559, 4.74, 5.286], [1.379, 4.453, 7.789], [7.569, 1.617, 8.93], [5.271, 0.898, 10.471], [1.242, 4.994, 6.238], [0.971, 6.608, 6.269], [2.454, 6.531, 9.224], [7.188, 2.626, 12.904], [8.711, 0.511, 9.407], [7.453, 10.008, 9.922], [7.309, 4.378, 9.963], [9.262, 3.897, 6.698], [3.867, 6.323, 8.527], [2.703, 8.811, 10.378], [5.434, 0.229, 7.954], [4.122, 8.143, 6.139], [0.44, 7.53, 10.334], [6.134, 4.733, 8.827], [9.126, 5.378, 7.34], [7.634, 10.082, 6.297], [3.843, 5.244, 7.333], [7.713, 3.026, 19.287], [5.729, 8.522, 22.917], [5.727, 11.245, 22.724], [2.271, 7.237, 16.93], [9.228, 8.522, 22.916], [7.48, 6.036, 24.679], [9.234, 10.923, 20.56], [0.674, 7.293, 21.007], [9.231, 11.245, 22.724], [0.478, 3.595, 24.729], [9.228, 4.743, 24.306], [5.641, 5.972, 20.645], [2.815, 4.244, 15.979], [3.977, 6.036, 24.679], [9.226, 3.271, 22.916], [7.424, 8.364, 19.361], [3.977, 8.844, 24.731], [7.478, 3.594, 24.734], [3.914, 2.994, 19.175], [2.242, 7.348, 18.97], [8.816, 9.857, 18.706], [9.23, 9.992, 24.307], [0.479, 8.844, 24.73], [0.479, 0.786, 24.681], [3.666, 8.957, 16.939], [2.327, 6.15, 20.613], [5.736, 9.733, 18.709], [5.724, 1.995, 19.267], [6.644, 4.465, 19.949], [9.51, 1.694, 19.003], [9.964, 10.226, 13.7], [0.477, 6.036, 24.679], [2.229, 4.742, 24.305], [9.116, 0.815, 17.223], [3.999, 7.112, 21.138], [0.624, 9.924, 20.149], [7.478, 0.785, 24.681], [3.977, 9.875, 20.893], [4.355, 3.464, 17.264], [9.23, 5.996, 22.721], [3.879, 4.81, 19.963], [2.229, 11.245, 22.724], [5.729, 5.996, 22.723], [5.729, 3.271, 22.918], [3.845, 1.952, 21.029], [5.729, 4.742, 24.306], [7.478, 7.407, 23.205], [9.511, 4.079, 19.321], [0.56, 10.761, 16.781], [1.847, 5.307, 17.259], [2.229, 3.27, 22.916], [7.327, 1.059, 12.496], [3.978, 3.595, 24.732], [3.978, 2.156, 23.207], [5.984, 2.742, 16.162], [7.479, 8.844, 24.733], [2.227, 5.996, 22.722], [2.229, 9.992, 24.306], [5.126, 0.846, 16.443], [7.415, 9.886, 20.782], [0.477, 7.406, 23.204], [5.729, 9.992, 24.307], [0.477, 2.156, 23.206], [2.228, 8.522, 22.914], [3.978, 0.786, 24.682], [5.991, 6.857, 18.682], [0.58, 8.12, 17.165], [2.414, 10.933, 20.632], [7.831, 10.132, 16.062], [7.477, 2.156, 23.207], [3.978, 7.407, 23.205], [5.657, 10.968, 20.615], [7.235, 8.883, 15.138], [0.262, 8.127, 19.169], [6.238, 9.443, 13.912], [2.085, 2.425, 16.621], [0.98, 1.54, 15.735], [4.266, 6.065, 16.633], [4.456, 10.282, 17.623], [1.859, 0.86, 14.294], [9.906, 2.167, 15.788], [5.735, 3.206, 12.363], [8.608, 8.01, 14.524], [4.417, 3.368, 14.674], [1.502, 3.599, 14.526], [2.443, 6.299, 14.882], [9.834, 8.675, 13.435], [1.097, 4.488, 20.795], [8.996, 7.297, 19.007], [6.466, 7.683, 16.133], [0.415, 3.269, 19.912], [5.859, 6.271, 17.032], [7.556, 2.243, 17.354], [7.697, 1.908, 20.976], [0.382, 1.879, 21.099], [1.847, 2.722, 19.092], [5.806, 10.422, 12.129], [3.377, 0.668, 18.66], [8.354, 3.409, 12.113]]}, "run_times": ["melt and quench of 2 cells with the learned potential PET-MAD, 64 runs (171 atoms): 2,137 to 6,844 s each on 4 vCPUs (AMD EPYC, Intel Xeon).", "r²SCAN relaxation, 128 runs (171 atoms): 112 to 1,856 s each on 16 vCPUs (AMD EPYC, Intel Xeon).", "HSE06 single point, 4 runs (171 atoms): 634 to 1,281 s each on 16 vCPUs (AMD EPYC, Intel Xeon)."]}